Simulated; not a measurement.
{"title": "The residual resistivity of RhAl (CsCl type) with a long-range order of 0.00", "composition, at.%": {"Rh": 50.0, "Al": 50.0}, "the perfect crystal": "RhAl (CsCl type), Pm-3m (221)", "series": ["The residual resistivity of RhAl (CsCl type) as it loses its order", "The residual resistivity of aluminides with a long-range order of about 0"], "method": "The Kubo–Greenwood formula, summed by our own script on the levels and velocities of plane-wave PAW DFT in VASP 6.6.1, in r²SCAN, PBEsol and LDA, all on structures that PBEsol relaxed at 400 eV on 2×2×2 k-points. Each method has one self-consistent run on each cell, on 8 other inequivalent k-points, at 400 eV, with a Gaussian smearing of 0.1 eV and the PBE PAW datasets Al and Rh. The runs have no spin, and no moments were tried. A periodic cell conducts perfectly by itself, so each one's conductivity, as a mean over directions, was summed with an added scattering rate η of 0.1 to 0.5 eV (a Lorentzian's half width), and fitted to 1/(ρ + aη) + cη. The result is the cells' mean ρ, and the extrapolation is our own. The atoms are at rest, so it leaves out phonons, as well as grain boundaries, surfaces, spin–orbit coupling and localisation beyond the cell.", "structures found by": "Three supercells of different shapes each had 106 Rh and 106 Al sites. In each, 53 random atoms of each element swapped places. The long-range order is 1 less the shares of each element's sites that hold the other, so that 0 is random. Each cell was shaken and relaxed on the learned potential PET-MAD, and PBEsol then relaxed its atoms and its cell. The disorder is frozen in, and wasn't annealed. We didn't calculate whether the crystal would hold so much, or would hold it in this form, so a real film may instead have other defects, clusters or a second phase.", "our tests": "We compared about 680 of our results with about 3 defects for each 100 sites, in PBEsol, with the dilute limit by another method and program, which they needn't match exactly. In hosts with ample carriers, about 530 defects with no spin gave a median of 0.99 times that limit, with four fifths between 0.78 and 1.22 times, and all between 0.3 and 2.5. Another 70 weak scatterers, whose limit is under 5 µΩ·cm, gave 0.8 to 2.3 times, and 34 that were run with spin 0.2 to 1.9. In semimetals and other hosts with few carriers, 46 gave 0.1 to 3.3 times. That leaves out the cases that we call unresolved and ten whose guests lay in another place, and no larger amount was compared. The functionals share these errors, so their spread is no bound on them.", "lab check": "This method narrowly passed its lab check on crystals. r²SCAN (or PBEsol, for three with moments) was off by a factor of 1.32 on average, where our limit for passing is 1.35, against the measured residual resistivities of 21 crystals with 2 to 26% of vacancies or solutes. It gave 0.6 to 1.3 times the measured value, but 3.5 times for one nitride whose perfect crystal is unstable. It put in the right order all ten pairs that differ only in amount, and whose measured values differ by over 20%. None had interstitials or exchanged atoms, and none was of NiAl, TiN, Ru, Mo, Rh or Ir.", "doubts": ["Some of these results are doubtful; see the notes after them."], "results": {"r²SCAN": {"the residual resistivity, in µΩ·cm": 170, "the same from each cell alone, µΩ·cm": [175, 176, 161], "the same from η of 0.2 to 0.6 eV, µΩ·cm": 170, "states at the Fermi level, per eV and atom": 0.47, "the perfect crystal's states there": 0.23, "energy over the perfect crystal, eV per atom": 0.465}, "PBEsol": {"the residual resistivity, in µΩ·cm": 166, "the same from each cell alone, µΩ·cm": [169, 172, 157], "the same from η of 0.2 to 0.6 eV, µΩ·cm": 166, "states at the Fermi level, per eV and atom": 0.51, "the perfect crystal's states there": 0.25, "energy over the perfect crystal, eV per atom": 0.442}, "LDA": {"the residual resistivity, in µΩ·cm": 165, "the same from each cell alone, µΩ·cm": [168, 171, 156], "the same from η of 0.2 to 0.6 eV, µΩ·cm": 165, "states at the Fermi level, per eV and atom": 0.51, "the perfect crystal's states there": 0.25, "energy over the perfect crystal, eV per atom": 0.448}}, "the methods' range, as % of their mean": 3, "the relaxed cells, in PBEsol": {"density, g/cm³": 7.63, "the perfect crystal's density, g/cm³": 8.22, "swelling over the perfect crystal with as many sites, % by volume (unsure by 0.5 points or more)": 7.8, "the largest principal strain of any cell against the perfect crystal, at equal volumes, % (unsure by up to 2 points)": 14.9, "rms move of the atoms from their sites, Å": 0.82, "shortest and typical distance from an atom of the first element to the nearest of the second, Å": {"Al–Al": [2.5, 2.68], "Al–Rh": [2.3, 2.45], "Rh–Rh": [2.46, 2.72]}}, "the first cell": {"vectors, Å": [[-0.383, -12.443, 6.183], [3.033, -6.001, -12.118], [15.127, 3.442, 2.8]], "atoms, Å": [["Al", 4.86, -10.4, -7.86], ["Al", 4.32, -15.68, -5.01], ["Al", 4.35, -14.08, -1.07], ["Al", 3.85, -13.32, -6.31], ["Al", 3.17, -10.4, -3.44], ["Al", 3.0, -8.95, -8.93], ["Al", 4.66, -6.92, -7.56], ["Al", 2.37, -9.99, -6.42], ["Al", 4.19, -8.51, -5.33], ["Al", 4.81, -7.35, -0.99], ["Al", 2.82, -9.38, -0.94], ["Al", 3.94, -7.33, 1.52], ["Al", 2.6, -9.45, 2.87], ["Al", 2.23, -16.74, -3.73], ["Al", 2.61, -4.99, -7.25], ["Al", 3.75, -5.7, -4.73], ["Al", 2.06, -5.89, -2.6], ["Al", 3.68, -4.61, 1.78], ["Al", 3.67, -12.4, 1.57], ["Al", 4.41, -3.87, -1.05], ["Al", 7.99, -6.53, -10.04], ["Al", 10.28, -12.88, -3.37], ["Al", 6.37, -13.99, -4.41], ["Al", 6.79, -15.51, -2.03], ["Al", 6.63, -12.34, -6.52], ["Al", 5.54, -11.63, -3.09], ["Al", 6.7, -10.84, 2.3], ["Al", 7.2, -8.0, -7.59], ["Al", 6.93, -9.77, -5.4], ["Al", 7.87, -9.75, -2.41], ["Al", 6.42, -8.17, 1.16], ["Al", 5.11, -8.7, 3.68], ["Al", 7.6, -7.4, 4.29], ["Al", 5.15, -10.18, 6.07], ["Al", 10.55, -14.99, -5.17], ["Al", 5.29, -5.9, -10.13], ["Al", 7.41, -5.58, -3.91], ["Al", 5.91, -8.01, -3.35], ["Al", 7.34, -4.68, -1.19], ["Al", 6.27, -3.32, 3.03], ["Al", 5.63, -4.4, -6.24], ["Al", 6.87, -14.23, 0.6], ["Al", 5.24, -2.99, -3.75], ["Al", 9.12, -11.34, -6.68], ["Al", 9.72, -10.21, -4.34], ["Al", 7.67, -12.32, -1.5], ["Al", 10.15, -10.22, 0.93], ["Al", 8.65, -0.97, -2.88], ["Al", 10.9, -7.57, -4.62], ["Al", 12.0, -5.82, 0.79], ["Al", 8.83, -8.01, 0.25], ["Al", 9.67, -9.04, 5.02], ["Al", 9.64, -4.36, -8.08], ["Al", 8.84, -6.43, -6.24], ["Al", 9.44, -6.64, -2.37], ["Al", 10.82, -3.09, 0.46], ["Al", 9.84, -2.56, -4.76], ["Al", 10.18, -4.07, -2.14], ["Al", 11.09, -1.39, -1.59], ["Al", 11.84, -11.25, -5.97], ["Al", 13.74, -9.91, -4.82], ["Al", 12.52, -10.4, -1.04], ["Al", 10.96, -13.24, -0.1], ["Al", 13.17, -11.64, 1.84], ["Al", 10.69, -12.32, 2.48], ["Al", 11.72, -8.34, -7.15], ["Al", 12.89, -8.22, -2.88], ["Al", 11.25, -7.87, -0.48], ["Al", 12.82, -8.74, 1.59], ["Al", 12.33, -7.88, 4.33], ["Al", 13.52, -7.24, 7.43], ["Al", 11.95, -5.83, -9.24], ["Al", 14.51, -4.02, 3.16], ["Al", 14.9, -6.9, 4.95], ["Al", 16.46, -10.6, -4.61], ["Al", 13.57, -2.28, -6.52], ["Al", 12.19, -4.44, -3.96], ["Al", 13.81, -1.05, -2.35], ["Al", 14.21, 0.21, 1.79], ["Al", 11.81, -2.85, 2.91], ["Al", 13.8, -1.19, 4.12], ["Al", 11.92, 1.25, -0.49], ["Al", 13.51, 2.77, 2.12], ["Al", 11.58, 0.13, 2.21], ["Al", 13.51, -14.88, -3.35], ["Al", 14.4, -12.18, -3.48], ["Al", 16.76, -9.65, -0.79], ["Al", 14.86, -12.03, -0.76], ["Al", 1.57, -13.01, -0.6], ["Al", 15.64, -11.91, 2.9], ["Al", 15.59, -8.97, -6.58], ["Al", 15.52, -8.11, -4.06], ["Al", 15.72, -7.39, -1.62], ["Al", 2.67, -11.48, 5.51], ["Al", 15.86, -3.58, -6.06], ["Al", 16.54, -4.46, -1.66], ["Al", 14.1, -5.33, -0.73], ["Al", 14.52, -6.48, 2.11], ["Al", 0.34, -7.82, 2.96], ["Al", 14.7, -3.31, -3.56], ["Al", 14.7, -2.73, -0.42], ["Al", 1.84, -3.71, -0.62], ["Al", 1.18, -5.66, 1.53], ["Al", 15.56, -0.08, -0.5], ["Al", 1.38, -1.34, -1.84], ["Al", 0.57, -1.82, 0.8], ["Rh", 2.68, -11.67, -8.34], ["Rh", 3.22, -17.88, -5.93], ["Rh", 4.36, -16.31, -2.34], ["Rh", 4.02, -13.59, -3.62], ["Rh", 1.93, -15.02, -2.03], ["Rh", 4.55, -11.08, -5.43], ["Rh", 5.42, -9.68, -1.53], ["Rh", 3.61, -11.75, -1.36], ["Rh", 4.46, -9.76, 1.13], ["Rh", 1.71, -11.65, 3.33], ["Rh", 4.5, -11.06, 3.71], ["Rh", 3.46, -7.9, -2.96], ["Rh", 8.71, -13.67, -6.2], ["Rh", 2.2, -7.5, -6.78], ["Rh", 5.26, -5.49, -2.71], ["Rh", 2.9, -5.91, -0.32], ["Rh", 2.54, -6.7, 3.42], ["Rh", 7.23, -10.33, -7.94], ["Rh", 3.52, -3.26, -5.74], ["Rh", 2.9, -3.66, -3.1], ["Rh", 3.92, -1.25, -2.39], ["Rh", 2.86, -1.55, 0.09], ["Rh", 6.53, -16.61, -4.32], ["Rh", 3.11, -8.88, 5.38], ["Rh", 7.86, -11.93, -4.07], ["Rh", 7.64, -10.09, 0.02], ["Rh", 5.76, -12.12, 0.05], ["Rh", 5.94, -13.17, 2.65], ["Rh", 7.15, -9.93, 4.72], ["Rh", 5.46, -8.43, -9.45], ["Rh", 8.3, -7.95, -4.14], ["Rh", 7.25, -7.27, -1.43], ["Rh", 7.99, -6.47, 1.94], ["Rh", 8.04, -4.08, -6.03], ["Rh", 6.07, -6.82, -5.55], ["Rh", 5.68, -5.65, 0.53], ["Rh", 7.88, -4.01, 1.2], ["Rh", 5.59, -6.39, 3.17], ["Rh", 7.83, -3.26, -3.38], ["Rh", 6.28, -2.32, -1.37], ["Rh", 7.34, -1.45, 1.07], ["Rh", 5.08, -2.76, 1.0], ["Rh", 9.8, -6.89, -8.45], ["Rh", 5.2, -0.23, -0.25], ["Rh", 10.07, -4.82, -10.56], ["Rh", 8.55, -14.75, -3.65], ["Rh", 8.93, -14.31, -1.04], ["Rh", 10.0, -11.33, -1.35], ["Rh", 8.63, -12.38, 1.07], ["Rh", 9.42, -11.45, 4.34], ["Rh", 9.38, -8.93, -6.51], ["Rh", 10.44, -8.85, -2.43], ["Rh", 10.68, -7.59, 1.89], ["Rh", 8.63, -9.15, 2.63], ["Rh", 9.96, -6.65, 4.26], ["Rh", 12.39, -13.36, -4.95], ["Rh", 6.93, -5.65, -8.08], ["Rh", 9.89, -5.19, -4.33], ["Rh", 9.6, -5.66, -0.16], ["Rh", 10.24, -4.79, 2.25], ["Rh", 8.02, -4.7, 3.94], ["Rh", 10.51, -3.96, 4.77], ["Rh", 12.43, -1.83, -4.19], ["Rh", 8.83, -2.53, -0.9], ["Rh", 9.94, -0.58, 0.49], ["Rh", 9.3, -2.32, 2.61], ["Rh", 14.22, -7.06, -7.73], ["Rh", 7.66, -0.03, -0.91], ["Rh", 9.46, -10.48, 7.19], ["Rh", 11.1, -15.21, -2.74], ["Rh", 12.61, -12.91, -1.96], ["Rh", 11.97, -10.88, -3.52], ["Rh", 13.69, -11.12, 4.36], ["Rh", 13.4, -7.49, -5.21], ["Rh", 13.61, -7.73, -0.47], ["Rh", 11.46, -10.02, 3.18], ["Rh", 11.63, -8.77, 6.56], ["Rh", 13.54, -4.38, -8.14], ["Rh", 11.56, -5.98, -6.51], ["Rh", 13.8, -4.74, -5.62], ["Rh", 11.85, -6.08, -2.09], ["Rh", 12.65, -3.36, -1.69], ["Rh", 13.15, -3.79, 1.13], ["Rh", 12.61, -5.5, 3.48], ["Rh", 11.72, -5.97, 6.16], ["Rh", 11.4, -3.46, -6.33], ["Rh", 12.92, -1.03, 0.14], ["Rh", 16.34, -4.86, -8.2], ["Rh", 16.98, -11.58, -2.47], ["Rh", 1.41, -13.85, 1.84], ["Rh", 14.73, -9.83, -2.32], ["Rh", 14.64, -10.02, 0.61], ["Rh", 16.21, -7.57, 0.72], ["Rh", 14.5, -8.82, 3.33], ["Rh", 1.79, -10.96, 0.74], ["Rh", 14.29, -9.18, 6.06], ["Rh", 15.89, -6.19, -5.66], ["Rh", 14.65, -5.8, -3.14], ["Rh", 15.94, -4.61, 0.91], ["Rh", 1.66, -8.17, 0.93], ["Rh", 0.53, -9.55, 4.56], ["Rh", 15.28, -14.3, -1.76], ["Rh", 15.28, -1.18, -4.93], ["Rh", 16.37, -1.84, -2.21], ["Rh", 15.25, -1.99, 2.01], ["Rh", 3.06, -6.51, -9.36]]}, "notes_on_the_results": {"doubts": ["In the relaxation up to 84% of a cell's atoms on sites moved by over 0.6 Å, so the lattice has partly rebuilt itself, and the name says only how it began.", "A cell changed its shape by 15%, which a film's surroundings might not allow.", "A relaxation stopped early, with forces of up to 0.12 eV/Å and pressures of up to 0.2 GPa."]}, "run_times": ["relaxations with the learned potential PET-MAD, and not DFT, 4 runs (212 atoms): 36 to 1,649 s each on 4 vCPUs (AMD EPYC).", "PBEsol relaxation, in VASP, 7 runs (212 atoms): 643 to 6,297 s each on 32 vCPUs (AMD EPYC).", "r²SCAN single point with optical matrix elements, in VASP, 6 runs (212 atoms): 1,139 to 3,913 s each on 32 vCPUs (AMD EPYC, Intel Xeon).", "PBEsol single point with optical matrix elements, in VASP, 6 runs (212 atoms): 793 to 2,708 s each on 32 vCPUs (AMD EPYC, Intel Xeon).", "LDA single point with optical matrix elements, in VASP, 6 runs (212 atoms): 850 to 2,266 s each on 32 vCPUs (AMD EPYC, Intel Xeon)."]}